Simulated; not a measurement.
{"formula": "CaPtZnGe2", "space_group": "I-4m2", "property": "optical response and colour of a metal", "method": {"name": "r²SCAN", "program": "dft", "known_error": "In our tests on 21 metals, its reflectance near 633 nm missed the measured one by 4 percentage points in the median, but by 19 to 28 in copper, TiN and AuAl₂, and in an earlier test by 38 in VN."}, "notes": ["The spectrum is that of independent particles, without local fields or spin–orbit coupling. The free electrons' damping isn't calculated, but taken as 0.1 eV. The transitions between bands are smeared by 0.1 eV, and their lifetimes, which would smooth peaks and dips, are left out.", "A reflectance is a flat surface's at normal incidence, and the colour is that of its mirror reflection in daylight. They and ε are means over polarisations. The film is free-standing and has that mean ε, and the sunlight is AM1.5G. The sphere is far smaller than the wavelength, and a value for a range is a mean over photon energy. The dip is the lowest clear local minimum from 390 to 750 nm, and its place is only rough.", "The lowest plasmon is taken as the first energy at which ε₁ rises through zero with an ε₂ under 2, or under 5 if that zero is sharp. The strongest peak of energy loss can lie far higher. Over 8 eV ε₁ often grazes zero, so the plasmon can be many eV wide, and another zero could have counted. Its energy hasn't been tested against measurement."], "structure": {"cell": {"a": 4.182, "c": 10.618}, "sites": [["Ca", "2a", 0, 0, 0], ["Pt", "2c", 0, 0.5, 0.25], ["Zn", "2d", 0, 0.5, 0.75], ["Ge", "4e", 0, 0, 0.3835]], "relaxed_in": "r²SCAN", "starting_structure": "a calculated one from the Alexandria database"}, "values": {"unscreened_plasma_energy_of_free_electrons_eV": 4.94, "polarisation_of_plasmon_and_onset": "none, as they are those of the mean ε", "lowest_plasmon_eV": 14.98, "interband_onset_eV": null, "reflectance_percent": {"450 nm": 49, "550 nm": 41, "633 nm": 42, "650 nm": 41}, "permittivity_at_633_nm": {"ε1": 3.0, "ε2": 14}, "dip_in_reflectance": {"wavelength_nm": 690, "reflectance_percent": 39}, "interband_ε2": {"0.5 eV": 31, "0.75 eV": 32, "1 eV": 27, "1.25 eV": 20, "1.5 eV": 10, "2 eV": 14, "3 eV": 17, "5 eV": 7.2}, "colour_CIELAB": {"L*": 71, "a*": 3, "b*": -7, "C*": 8}, "sunlight_absorbed_by_an_opaque_piece_percent": 46, "daylight_through_a_10_nm_film_percent": 34, "width_of_hyperbolic_range_eV": 0.0, "absorption_of_a_small_sphere_in_water_um2_per_um3": {"400 to 700 nm": 14, "700 to 1350 nm": 9.4}, "mean_interband_ε2_from_800_to_2500_nm": 24}, "ground_state": {"method": "r²SCAN", "program": "dft", "energy_above_hull_meV_per_atom": 39, "magnetic_order": "none"}, "notes_on_the_results": {"notes": ["The mean ε₁ first rises through zero at 1.64 eV, but with an ε₂ of 10 that is too damped to count as a plasmon. The lowest zero that is sharp, or has little loss, is the plasmon at 14.98 eV.", "Up to 8 eV, the mean ε₂ of the transitions between bands has local peaks of 33 at 0.7 eV and 17 at 2.9 eV. It is already over 1 at 0.3 eV, the lowest energy that is looked at, so no onset is given. A clear window, in which it stays under 1 just above the plasmon, is looked for only where the plasmon lies under 5 eV.", "At 633 nm, by axis, ε is 4.1 + 9.1i across c and 0.76 + 24i along c. Depending on the polarisation, it reflects 35% across c and 56% along c, a contrast of 22 points by the unrounded values.", "Between 0.5 and 5 eV, a small sphere of it in water absorbs with its most prominent peak at 1.63 eV, where its cross-section for each volume is 18 μm² per μm³ and ε is −2.2 + 7.9i for the polarisation that absorbs most. By 5 eV that cross-section has risen further, to 63. The sphere's plasmon needs ε₁ near −3.5 and a small ε₂.", "From 1.99 eV to 3.09 eV, ε₁ is negative for one polarisation and positive for another, and that is the widest of several such stretches. But to count as hyperbolic it has to be larger in size than ε₂ in both, and no such range is 0.05 eV wide. Within that stretch it comes nearest at 2.48 eV, where ε is 11 + 9.8i across c and −4.7 + 15i along c."]}, "run_times": {"this_property": ["r²SCAN single point with independent-particle optics (5 atoms, 800 k-points, 400-point k-mesh for the optics, 73 bands, k·p interpolation between the k-points): 68 s on 4 vCPUs (Intel Xeon)."]}}